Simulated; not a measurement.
{"formula": "Sr2NpO4", "space_group": "Pbam", "property": "refractive index and optical absorption", "method": {"name": "r²SCAN by independent particles, moved to HSE06's gap, without excitons, local fields, phonons or spin–orbit coupling", "program": "dft", "known_error": "We have no test on magnets, and in our tests on 54 other crystals with direct gaps over 1.2 eV, it missed the refractive index measured below the gap by 3% on average."}, "notes": ["Spin–orbit coupling, which is left out, splits a partly filled f shell, and may change the gap and this spectrum markedly.", "The onsets share the error of HSE06's gap. We have no test on such magnets, and in our tests on four magnetic dioxides of actinides HSE06 missed the measured gap by 0.3 eV on average.", "Coordinates of k are in the reciprocal axes of the conventional cell.", "The remaining notes are on the crystal's structure and ground state.", "A partly filled 5f shell has several states in r²SCAN, and a calculation can end in one that is up to 0.1 eV per atom above the lowest, with another gap and another ranking of the magnetic orders.", "The ground state's moments on neptunium are the spins alone, without the orbital moments that spin–orbit coupling brings. The real moments on neptunium, and their order, may be quite different, or they may vanish.", "r²SCAN puts the filled 5f levels of neptunium too high and the empty ones too low, so the real gap may be much wider than r²SCAN's, as it was by 1.5 to 2 eV in our tests of three dioxides.", "r²SCAN can choose the wrong magnetic order, or give one to a crystal that really has none."], "caution": "Some of these results are doubtful; see the notes after them.", "structure": {"cell": {"a": 6.118, "b": 10.385, "c": 3.589}, "sites": [["Sr", "4g", 0.0619, 0.3213, 0], ["Np", "2b", 0, 0, 0.5], ["O", "4g", 0.2264, 0.0421, 0], ["O", "4h", 0.1441, 0.8069, 0.5]], "relaxed_in": "r²SCAN", "starting_structure": "a calculated one from the Open Quantum Materials Database"}, "values": {"refractive_index_at_long_wavelengths": 1.93, "electronic_permittivity": 3.72, "refractive_index_at_589_nm": 1.98, "refractive_index_at_589_nm_by_polarisation": {"along a": 1.91, "along b": 1.94, "along c": 2.08}, "birefringence_at_long_wavelengths": 0.117, "birefringence_at_589_nm": 0.163, "abbe_number": 22, "onset_of_direct_absorption_at_1_per_μm_eV": 3.41, "onset_above_band_gap_eV": 0.19, "onset_of_direct_absorption_at_10_per_μm_eV": 3.48, "direct_absorption_at_589_nm_per_μm": 0, "efficiency_of_an_ideal_solar_cell_0.5_μm_thick_by_direct_absorption_percent": 1.8}, "ground_state": {"method": "r²SCAN", "program": "dft", "energy_above_hull_meV_per_atom": 0, "magnetic_order": "ferromagnetic"}, "notes_on_the_results": {"notes": ["Every transition is moved up by 1.97 eV, which makes the least direct gap 3.21 eV, as in HSE06. That is also its band gap.", "The transition across r²SCAN's least direct gap, at a point near k = (0, 0, 0.37), is forbidden or nearly so: its Kane energy 2|p|²/m is under 0.01 eV. No transition at that point up to 3.0 eV higher has a mean Kane energy of 1 eV.", "The polarisations' onsets lie close together: their spread, from where one reaches 1 per μm to where all do, is 0.03 eV.", "Up to 10 eV, the mean ε₂, smoothed by 0.1 eV, has peaks of 1.8 at 3.6 eV, 0.45 at 5.4 eV and 3.7 at 8.7 eV.", "The shift exceeds the gap that it corrects, so the strength of the absorption near the edge is uncertain. Where that absorption is strong, the index is uncertain too, even at long wavelengths. In a magnet one shift for all transitions is crude, and those within an ion's own shell, which colour many such crystals, are missing. With Np, spin–orbit coupling could lower the edge by anything from almost nothing to about 1.2 eV, and no value from this spectrum is corrected for that. If p, d or f levels of Np form a band edge, spin–orbit coupling mixes them, which can brighten a weak or forbidden transition, though not one that parity forbids. r²SCAN misplaces the f levels of Np, so the transitions from or to them are unreliable."]}, "run_times": {"this_property": ["HSE06 single point with band energies, 2 runs (14 atoms, 30 k-points, bands at 8 k-points, spin-polarised): 3.1 min each on 16 vCPUs (AMD EPYC).", "PBEsol+U single point, 2 runs (14 atoms, 18 k-points, spin-polarised): 15 to 36 s each on 4 vCPUs (Intel Xeon).", "PBEsol+U search for the lowest filling of the orbitals (14 atoms, 18 k-points, spin-polarised, light settings): 2.8 min on 4 vCPUs (Intel Xeon).", "r²SCAN single point with independent-particle optics, 2 runs (14 atoms, 192 k-points, spin-polarised): 30 s (1 k-point for the optics, 64 empty bands) and 5.8 min (91 empty bands, k·p interpolation between the k-points) on 16 vCPUs.", "Together these used 3.6 vCPU-hours."]}}